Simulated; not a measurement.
{"formula": "ZnCr2O7", "space_group": "P2_1", "property": "band gap under pressure", "method": {"name": "r²SCAN, from cells of slightly less and more volume with the shape and atoms relaxed, at 0 K", "program": "dft", "known_error": "In our tests of r²SCAN on nine mostly stiff crystals without moments, the gap's dE/d ln V was on average 1.0 eV from the measured one and its dE/dP 7 meV per GPa, though a soft crystal's error per GPa can be many times that."}, "notes": ["The remaining notes are on the crystal's structure and ground state.", "In a chromate or an alkali metal's vanadate, the gap in r²SCAN can be too wide, as four were by 15 to 23% in our tests."], "caution": "Some of these results are doubtful; see the notes after them.", "structure": {"cell": {"a": 6.344, "b": 8.039, "c": 6.43, "beta": 102.32}, "sites": [["Zn", "2a", -0.0373, 0, 0.3505], ["Cr", "2a", 0.0721, 0.9154, 0.8497], ["Cr", "2a", 0.4414, 0.9986, 0.2565], ["O", "2a", 0.0547, 0.7337, 0.7392], ["O", "2a", 0.0014, 0.0565, 0.668], ["O", "2a", 0.0742, 0.4267, -0.0243], ["O", "2a", 0.2636, 0.9302, 0.3863], ["O", "2a", 0.3234, 0.4094, 0.6625], ["O", "2a", 0.3353, 0.9484, 0.9877], ["O", "2a", 0.4612, 0.1923, 0.2747]], "relaxed_in": "r²SCAN", "starting_structure": "a calculated one from the Alexandria database"}, "values": {"gap_slope_with_pressure_meV_per_GPa": -52.8, "gap_slope_with_log_volume_eV": 0.58, "least_direct_gap_slope_with_log_volume_eV": 0.09, "hydrostatic_bulk_modulus_GPa": 10.9}, "ground_state": {"method": "r²SCAN", "program": "dft", "energy_above_hull_meV_per_atom": 49, "band_gap_eV": 2.53, "magnetic_order": "none"}, "notes_on_the_results": {"notes": ["With 2% less and more volume (steps of 0.02 in ln V), and the shape and atoms relaxed, the pressure changes by +0.25 and −0.19 GPa, which is a bulk modulus of 10.9 GPa. Each 1% of volume changes a by 0.13%, b by 0.76% and c by 0.09%, and the angles too.", "The r²SCAN gap changes by −11 meV when squeezed and by +12 meV when stretched, so dE/d ln V is 0.58 eV and dE/dP is −52.8 meV per GPa.", "The least direct gap changes by −2 meV when squeezed and by +2 meV when stretched, so its dE/d ln V is 0.09 eV and its dE/dP is −7.8 meV per GPa.", "A slope of under 1 eV in the volume is within the method's error, so even its sign is unsure.", "The remaining notes are on the crystal's structure and ground state.", "The crystal's relaxation moved far from the starting structure."]}, "run_times": {"this_property": ["r²SCAN relaxation in a fixed cell, 9 runs (20 atoms, 126 k-points): from 27 s (4 steps) to 62 s (8 steps) on 16 vCPUs (AMD EPYC), summing to 6.5 min.", "r²SCAN single point with band energies, 3 runs (20 atoms, 36 k-points, bands at 58 k-points): 15 to 17 s each on 16 vCPUs (AMD EPYC), summing to 49 s.", "Together these used 1.9 vCPU-hours."]}}